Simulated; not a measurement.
{"formula": "Ti3Nb3Ir2", "space_group": "R32", "property": "optical response and colour of a metal", "method": {"name": "r²SCAN", "program": "dft", "known_error": "In our tests on 21 metals, its reflectance near 633 nm missed the measured one by 4 percentage points in the median, but by 19 to 28 in copper, TiN and AuAl₂, and in an earlier test by 38 in VN."}, "notes": ["The spectrum is that of independent particles, without local fields or spin–orbit coupling. The free electrons' damping isn't calculated, but taken as 0.1 eV. The transitions between bands are smeared by 0.1 eV, and their lifetimes, which would smooth peaks and dips, are left out.", "A reflectance is a flat surface's at normal incidence, and the colour is that of its mirror reflection in daylight. They and ε are means over polarisations. The film is free-standing and has that mean ε, and the sunlight is AM1.5G. The sphere is far smaller than the wavelength, and a value for a range is a mean over photon energy.", "The lowest plasmon is taken as the first energy at which ε₁ rises through zero with an ε₂ under 2, or under 5 if that zero is sharp. The strongest peak of energy loss can lie far higher. Over 8 eV ε₁ often grazes zero, so the plasmon can be many eV wide, and another zero could have counted. Its energy hasn't been tested against measurement."], "values": {"unscreened_plasma_energy_of_free_electrons_eV": 3.54, "least_unscreened_plasma_energy_over_polarisations_eV": 3.46, "polarisation_of_plasmon_and_onset": "none, as they are those of the mean ε", "lowest_plasmon_eV": 13.51, "interband_onset_eV": null, "reflectance_percent": {"450 nm": 63, "550 nm": 65, "633 nm": 65, "650 nm": 66}, "permittivity_at_633_nm": {"ε1": -5.8, "ε2": 35}, "interband_ε2": {"0.5 eV": 114, "0.75 eV": 62, "1 eV": 52, "1.25 eV": 48, "1.5 eV": 45, "2 eV": 33, "3 eV": 15, "5 eV": 13}, "plasmonic_quality_−ε1/ε2_at_633_nm": 0.17, "colour_CIELAB": {"L*": 84, "a*": -1, "b*": 2, "C*": 2}, "sunlight_absorbed_by_an_opaque_piece_percent": 35, "daylight_through_a_10_nm_film_percent": 13, "width_of_hyperbolic_range_eV": 0.0, "absorption_of_a_small_sphere_in_water_um2_per_um3": {"400 to 700 nm": 11, "700 to 1350 nm": 3.1}, "mean_interband_ε2_from_800_to_2500_nm": 58}, "structure": {"cell": {"a": 7.159, "c": 8.787}, "sites": [["Ti", "9d", 0.2464, 0, 0], ["Nb", "9e", 0.7459, 0, 0.5], ["Ir", "6c", 0, 0, 0.252]], "relaxed_in": "r²SCAN", "starting_structure": "a calculated one from the Open Quantum Materials Database"}, "ground_state": {"method": "r²SCAN", "program": "dft", "energy_above_hull_meV_per_atom": 0, "magnetic_order": "none"}, "notes_on_the_results": {"notes": ["The free electrons' plasma energy is 3.54 eV (3.5 across c and 3.7 along c). The mean ε₁ first rises through zero at 0.88 eV, but with an ε₂ of 58 that is too damped to count as a plasmon. The lowest zero that is sharp, or has little loss, is the plasmon at 13.51 eV.", "Up to 8 eV, the mean ε₂ of the transitions between bands has a local peak of 16 at 4.4 eV. It is already over 1 at 0.3 eV, the lowest energy that is looked at, so no onset is given. A clear window, in which it stays under 1 just above the plasmon, is looked for only where the plasmon lies under 5 eV.", "The absorption of a small sphere of it in water has no strong, clear peak between 0.5 and 5 eV, but rises to 41 μm² per μm³ by 5 eV. The sphere's plasmon needs ε₁ near −3.5 and a small ε₂.", "From 0.85 eV to 1.04 eV, ε₁ is negative for one polarisation and positive for another, and that is the widest of several such stretches. But to count as hyperbolic it has to be larger in size than ε₂ in both, and no such range is 0.05 eV wide. Within that stretch it comes nearest at 0.95 eV, where ε is 3.5 + 54i across c and −3.6 + 57i along c."]}, "run_times": {"this_property": ["r²SCAN single point with independent-particle optics (8 atoms, 500 k-points, 80 empty bands): 76 min on 4 vCPUs (AMD EPYC)."]}}